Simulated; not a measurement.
{"formula": "KIBr", "space_group": "C2/m", "property": "refractive index and optical absorption", "method": {"name": "r²SCAN+rVV10 by independent particles, moved to HSE06's gap, without excitons, local fields, phonons or spin–orbit coupling", "program": "dft", "known_error": "In our tests on 54 crystals with direct gaps over 1.2 eV, it missed the refractive index measured below the gap by 3% on average, while Abbe numbers were about a quarter too high, and absorption near the edge was often only half the measured."}, "notes": ["Local fields, which are strong in a molecule or a molecular ion, would lower the index most along its bonds, and can halve the birefringence. If p, d or f levels of I form a band edge, spin–orbit coupling mixes them, which can brighten a weak or forbidden transition, though not one that parity forbids, and can shrink the spread between polarisations.", "The onsets share the error of HSE06's gap. In our tests on 150 semiconductors to which it gave 1 to 4 eV, HSE06 missed the measured gap by 0.3 eV on average, and was up to about 1 eV too narrow in ionic ones.", "Coordinates of k are in the reciprocal axes of the conventional cell.", "The remaining notes are on the crystal's structure and ground state.", "The gap of a halide in r²SCAN+rVV10 is typically 25 to 35% too narrow, by our tests.", "With spin–orbit coupling a gap in r²SCAN+rVV10 is usually too narrow, so it needn't be nearer the real one than the gap without."], "caution": "Some of these results are doubtful; see the notes after them.", "values": {"refractive_index_at_long_wavelengths": 1.95, "electronic_permittivity": 3.96, "refractive_index_at_589_nm": 2.09, "refractive_index_at_589_nm_by_polarisation": {"along b": 1.68, "at 21° from c": 1.68, "at 17° from a": 2.9}, "birefringence_at_long_wavelengths": 0.881, "birefringence_at_589_nm": 1.226, "abbe_number": 7.6, "onset_of_direct_absorption_at_1_per_μm_eV": 3.16, "onset_above_band_gap_eV": 0.34, "onset_of_direct_absorption_at_10_per_μm_eV": 3.35, "direct_absorption_at_589_nm_per_μm": 0, "efficiency_of_an_ideal_solar_cell_0.5_μm_thick_by_direct_absorption_percent": 2.9}, "structure": {"cell": {"a": 22.899, "b": 4.564, "c": 4.573, "beta": 93.54}, "sites": [["K", "4i", 0.168, 0, 0.2194], ["I", "4i", 0.444, 0, 0.1006], ["Br", "4i", 0.3121, 0, 0.2813]], "relaxed_in": "r²SCAN+rVV10", "starting_structure": "a calculated one from the Alexandria database"}, "ground_state": {"method": "r²SCAN+rVV10", "program": "dft", "energy_above_hull_meV_per_atom": null, "magnetic_order": "none"}, "notes_on_the_results": {"notes": ["Every transition is moved up by 0.69 eV, which makes the least direct gap 2.83 eV, as in HSE06. That is also its band gap, to within 0.02 eV.", "The transition across r²SCAN+rVV10's least direct gap, at the zone-boundary point k = (1, 0, 0), is forbidden or nearly so: its Kane energy 2|p|²/m is under 0.01 eV. The first transition at that point whose mean Kane energy is 1 eV or more lies 0.35 eV higher.", "Direct absorption that is under 1 per μm, but can still matter in a thick piece, begins at the least direct gap of 2.83 eV.", "Some polarisation reaches 1 per μm at 3.14 eV, and at 3.83 eV all of them do, a spread of 0.68 eV. The first polarisation lies at 15° from a and the last at 20° from c, 88° apart.", "Up to 10 eV, the mean ε₂, smoothed by 0.1 eV, has peaks of 14 at 3.7 eV, 2.0 at 7.0 eV and 5.3 at 8.7 eV.", "The mean indices, the absorption, its onsets and the efficiency are from n and k averaged over the three principal polarisations, whose permittivities are the eigenvalues of the complex tensor. The electronic permittivity is the mean of those eigenvalues in the static limit, and so needn't be the mean index squared.", "Sunlight (AM1.5G) offers 2.9 mA/cm² above the band gap of 2.82 eV, of which a film 500 nm thick on a mirror, with no reflection at its front, absorbs 1.2. With only the radiative loss of a perfect absorber with that gap, a film's efficiency would be 2.9%.", "At photon energies where a polarisation has a negative ε₁ and an ε₂ under 0.05, it reflects light and hardly absorbs it, so its k counts as zero in the absorption, the onsets and the efficiency.", "Spin–orbit coupling, which is left out, narrows the least direct gap by 0.16 eV, and may move the onsets by as much. The Abbe number would be lower, with the edge so near to blue light.", "The remaining notes are on the crystal's structure and ground state.", "The crystal's relaxation began in space group P-1 with 6 atoms in the primitive cell, and ended within 0.03 Å of the higher symmetry of space group C2/m."]}, "run_times": {"this_property": ["HSE06 single point with band energies (6 atoms, 50 k-points, bands at 11 k-points): 28 s on 16 vCPUs (Intel Xeon).", "r²SCAN+rVV10 single point with independent-particle optics (6 atoms, 72 k-points, 74 bands, k·p interpolation between the k-points): 57 s on 4 vCPUs (AMD EPYC).", "r²SCAN+rVV10 single point with independent-particle optics (6 atoms, 72 k-points, 1 k-point for the optics, 14 empty bands): 22 s on 4 vCPUs (AMD EPYC).", "Together these used 13 vCPU-minutes."]}}